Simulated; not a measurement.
{"formula": "AgTeO3", "space_group": "P2_1/m", "property": "Seebeck coefficient against doping and temperature", "of": {"carriers": "holes"}, "method": {"name": "Boltzmann equation at a constant relaxation time, on HSE06's bands with spin–orbit coupling, as our own script fitted them to its levels and r²SCAN's", "program": "The DFT code and BoltzTraP2 26.3.1", "known_error": "In our only tests with gaps over 1 eV in r²SCAN, on three oxides and TiCoSb, whose gaps reach 2.2 eV, it fell short of all 14 measured coefficients, typically by a third."}, "notes": ["BoltzTraP2 interpolated the bands from 175 k-points that symmetry leaves distinct, and misses further points near the edges by about 2 meV.", "Each mass is that of one parabolic band with as many holes and the same conductivity or Seebeck coefficient.", "The values without an axis are for grains of all orientations side by side. In so low a symmetry the axes are the conductivity's principal ones, which are found anew at each doping and temperature.", "While one sign of carrier conducts, the coefficient depends on how the relaxation time changes with energy, and not on its length. The second set of values has scattering in proportion to the density of states, which in doped crystals missed measurements by more, nearly always falling short, and sometimes had the wrong sign.", "Doping only moves the Fermi level in the static crystal's bands, which is crude at 10²¹ per cm³. Phonon drag and polarons are left out, and whether the crystal can be so doped or so heated isn't calculated.", "The remaining notes are on the crystal's structure and ground state.", "r²SCAN puts Cu's and Ag's filled d levels too high, so such a compound's gap is typically 0.8 to 1.5 eV too narrow, and can close."], "caution": "Some of these results are doubtful; see the notes after them.", "structure": {"cell": {"a": 5.484, "b": 7.414, "c": 6.94, "beta": 101.42}, "sites": [["Ag", "2a", 0, 0, 0], ["Ag", "2e", 0.4301, 0.25, 0.1775], ["Te", "2c", 0, 0, 0.5], ["Te", "2e", 0.5171, 0.25, 0.6816], ["O", "2e", 0.6614, 0.25, 0.9448], ["O", "2e", 0.9021, 0.25, 0.4367], ["O", "4f", 0.2271, 0.0108, 0.3253], ["O", "4f", 0.2626, 0.0639, 0.7224]], "relaxed_in": "r²SCAN", "starting_structure": "a calculated one from the Materials Project"}, "values": {"net_doping_per_cm3": [1e+18, 1e+19, 1e+20, 1e+21], "seebeck_coefficient_microvolt_per_K": {"300 K": [644, 446, 253, 94], "600 K": [737, 538, 342, 156], "900 K": [781, 583, 385, 191]}, "seebeck_coefficient_with_scattering_by_density_of_states_microvolt_per_K": {"300 K": [582, 384, 191, 32], "600 K": [671, 472, 276, 92], "900 K": [726, 527, 330, 139]}, "seebeck_coefficient_by_axis_microvolt_per_K": {"best conducting": {"300 K": [638, 440, 244, 77], "600 K": [721, 523, 326, 140], "900 K": [768, 569, 371, 178]}, "second": {"300 K": [667, 470, 279, 131], "600 K": [770, 571, 374, 184], "900 K": [801, 602, 404, 205]}, "third": {"300 K": [645, 447, 256, 100], "600 K": [744, 545, 349, 164], "900 K": [795, 597, 399, 207]}}, "conductivity_over_relaxation_time_1e18_per_ohm_m_s": {"300 K": [0.011, 0.11, 1.1, 8.2], "600 K": [0.0075, 0.074, 0.73, 6.1], "900 K": [0.0053, 0.053, 0.52, 4.6]}, "conductivity_over_relaxation_time_by_axis_1e18_per_ohm_m_s": {"best conducting": {"300 K": [0.022, 0.22, 2.1, 15], "600 K": [0.014, 0.14, 1.3, 10], "900 K": [0.0091, 0.091, 0.89, 7.6]}, "second": {"300 K": [0.0063, 0.063, 0.62, 6.2], "600 K": [0.0056, 0.056, 0.56, 5.3], "900 K": [0.0045, 0.045, 0.45, 4.2]}, "third": {"300 K": [0.0043, 0.043, 0.42, 3.5], "600 K": [0.0031, 0.031, 0.3, 2.6], "900 K": [0.0023, 0.023, 0.23, 2.0]}}, "fermi_level_below_the_valence_band_top_eV": {"300 K": [-0.13, -0.07, -0.01, 0.09], "600 K": [-0.33, -0.21, -0.09, 0.05], "900 K": [-0.55, -0.38, -0.2, 0.0]}, "conductivity_mass_in_electron_masses": {"300 K": [2.6, 2.6, 2.7, 3.4], "600 K": [3.8, 3.8, 3.9, 4.6], "900 K": [5.3, 5.3, 5.4, 6.1]}, "seebeck_mass_in_electron_masses": {"300 K": [3.2, 3.2, 3.2, 3.3], "600 K": [3.3, 3.3, 3.3, 3.2], "900 K": [3.1, 3.1, 3.1, 3.0]}, "highest_power_factor_over_relaxation_time_1e10_W_per_m_K2_s": {"300 K": 8.6, "600 K": 15, "900 K": 17}, "doping_at_that_power_factor_per_cm3": {"300 K": 4e+20, "600 K": 8e+20, "900 K": 1e+21}, "seebeck_coefficient_at_that_power_factor_microvolt_per_K": {"300 K": 154, "600 K": 176, "900 K": 191}, "gap_of_these_bands_eV": 2.67}, "ground_state": {"method": "r²SCAN", "program": "dft", "energy_above_hull_meV_per_atom": 0, "magnetic_order": "none"}, "notes_on_the_results": {"notes": ["The bands are r²SCAN's, corrected by a fit to HSE06's own levels at 51 k-points. Near the edges the fit misses a point that is left out of it by about 9 meV, on average.", "The bands have a gap of 2.67 eV, against a gap of 1.70 eV in r²SCAN with spin–orbit coupling.", "Within 0.3 eV of their top, the valence bands have maxima at the zone-boundary point k = (0.5, 0, 0) (one valley), at the zone-boundary point k = (0.5, 0.5, 0) (one valley, 0.09 eV lower) and at a point near k = (0.36, 0, 0.03) (2 valleys, 0.14 eV lower). Here k is in the reciprocal axes of the conventional cell. Valleys with a barrier of under 15 meV between them count as one.", "The highest power factor is sought among the dopings of 10¹⁷ to 10²¹ per cm³ that give the coefficient the carriers' own sign, and leave the Fermi level within 0.5 eV of the gap. At 900 K it is still rising at one of those limits."]}, "run_times": {"this_property": ["r²SCAN+SOC single point with band energies, 7 runs (20 atoms, 36 k-points): from 16 s (bands at 5 k-points) to 48 s (bands at 55 k-points) on 16 vCPUs (AMD EPYC), summing to 3.7 min.", "Gaussian-process model of a hybrid's correction to the bands, 4 runs: 2 s each on 4 vCPUs (AMD EPYC), summing to 8 s.", "HSE06+SOC single point with band energies, 7 runs (20 atoms, 20 k-points, bands at 6 k-points, light settings): 64 to 82 s each on 32 vCPUs (AMD EPYC), summing to 8.3 min.", "BoltzTraP2, band interpolation and Boltzmann transport (20 atoms, 10 bands, 175 irreducible k-points): 5 s on 4 vCPUs (AMD EPYC).", "BoltzTraP2, band interpolation and search for valleys (20 atoms, 10 bands, 175 irreducible k-points): 2 s on 4 vCPUs (AMD EPYC).", "Together these used 5.4 vCPU-hours."]}}